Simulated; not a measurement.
{"series": "Selective deposition: a molecule's loss from a layer of OctSH [1-octanethiol] on bare Ru(0001), by each co-reactant", "what_changes": "the co-reactant", "about": "These values are gathered from the members' own records, and the series may have further members that aren't given here. A pair of members is compared in the methods that have both. The methods disagree on it if two put it in opposite orders, each by more than any stated margin, and it's otherwise too close to tell if one is within that margin. Signs are counted likewise. A percentage is null where the mean size is within the margin. Agreement between methods doesn't show that they're right.", "quantities": [{"quantity": "the energy of the fastest reaction's top, from the reactants, in eV", "methods_and_checks": ["Each member is the first loss from one small, full layer, of a molecule from its better-held half (or of the nearest pairs, for a disulfide). A molecule's going back as it came is left out of the losses by heat. Which sorts were searched depends on what lies near those molecules, such as a proton of the face's, so a difference between members may be their packings' doing. A lower path, or another reaction altogether, may exist. Plane-wave PAW DFT on slabs in the DFT code. Learned potentials proposed the structures, r²SCAN+rVV10 converged them, and any other method is a single point on those. Energies have no zero-point terms. The fastest of the searched reactions is taken for each member, by transition-state theory at 250 °C and 10 Pa, so its sort can change along the series. No rate can exceed the gas's collisions with a site. A star marks what is bound to the surface, and an amorphous face is one small patch, whose sites may not be typical. A product can fall back until its by-product leaves, or until a further step uses it up, which is assumed to take a second. An H atom that splits off an arriving molecule on a metal is assumed not to return. This method's transition states missed our check against measurements: r²SCAN+rVV10 put 18 of 19, mostly of small molecules on silicon and metals, lower against the gas than experiments do, and was off by 0.38 eV on average (76% of their mean size, or 3.7 decades in a rate at 250 °C), and rev-vdW-DF2 by 0.30 eV (59%). A second check judged r²SCAN+rVV10's mean errors by pass marks that we fixed beforehand. Its measurements are mostly of small molecules, and its desorptions mostly of weakly bound ones, near 200 K. The 55 free-energy barriers to desorption from metals were 22% off, mostly too high, which passes, but is no better than guessing one value for all (rev-vdW-DF2 was 30% off, mostly too low, and misses). Without Au and Ag r²SCAN+rVV10's error is 32%, which would miss. The 31 on bare oxides and graphite were 18% off, which passes (rev-vdW-DF2 was 29% off, and misses). The 20 prefactors of desorption were 1.5 decades off, mostly too high, which only just passes, but is no better than guessing one value for all. The 16 free-energy barriers to a first reaction on metals were 26% off, mostly too low, which misses (rev-vdW-DF2 was 26% off, mostly too low, and misses). The 14 free-energy barriers to a layer's decomposition on metals were 51% off, mostly too high, which misses, and is no better than guessing one value for all (rev-vdW-DF2 was 50% off, and misses). The worst was four times too high, in a perfect layer that left its fragments no free site, and 3 more layers gave no value. The 10 chances that a precursor reacts at a collision were 4.2 decades off, too high in 8, which misses, and is no better than guessing one value for all (rev-vdW-DF2 was 4.0 decades off, too high in 8, and misses). About half of those references are our estimates from the dose that saturates a face, whereas the calculation is for its best site. The 12 chances that H₂ or CH₄ reacts at a collision with a metal were 1.6 decades off, too high in 12, which passes (rev-vdW-DF2 was 1.0 decades off, too high in 10, and passes). The 43 full layers' densities were 27% off, which misses. On metals the outcome was right for 42 of 43 molecules that react on heating, and 18 of 27 that leave whole, which misses. Another 5 of its slowest cases hadn't ended. No rate was checked for a precursor of Mo, Ru or Hf, on a native oxide, or for any precursor on a layer. These are calculated steps on ideal slabs, and no forecast of whether or where a film grows, even where the methods agree. A rule that we built on such steps called 22 of 50 published cases of selective deposition rightly (44%), where always saying “no selectivity” gets 25."], "members": [{"member": "H₂ [hydrogen]", "note": "C₈H₁₇S* + H₂ → OctSH + H*. In r²SCAN+rVV10 its products lie 2.00 eV above that top, which can matter more to its rate. Its cell is the wider one. The layer is crowded, in that its weakest molecule gains 1.1 eV less than a lone one in r²SCAN+rVV10. Any one molecule's loss can relieve that, so a fast loss may only thin the layer.", "r²SCAN+rVV10": 0.79, "rev-vdW-DF2": 0.85, "optB88-vdW": 0.84}]}, {"quantity": "the fastest reaction's effective free-energy barrier G at 250 °C and 10 Pa, in eV, such that its rate for a site is (kT/h) exp(−G/kT)", "methods_and_checks": ["Each member is the first loss from one small, full layer, of a molecule from its better-held half (or of the nearest pairs, for a disulfide). A molecule's going back as it came is left out of the losses by heat. Which sorts were searched depends on what lies near those molecules, such as a proton of the face's, so a difference between members may be their packings' doing. A lower path, or another reaction altogether, may exist. Plane-wave PAW DFT on slabs in the DFT code. Learned potentials proposed the structures, r²SCAN+rVV10 converged them, and any other method is a single point on those. Energies have no zero-point terms. The fastest of the searched reactions is taken for each member, by transition-state theory at 250 °C and 10 Pa, so its sort can change along the series. No rate can exceed the gas's collisions with a site. A star marks what is bound to the surface, and an amorphous face is one small patch, whose sites may not be typical. A product can fall back until its by-product leaves, or until a further step uses it up, which is assumed to take a second. An H atom that splits off an arriving molecule on a metal is assumed not to return. This method's transition states missed our check against measurements: r²SCAN+rVV10 put 18 of 19, mostly of small molecules on silicon and metals, lower against the gas than experiments do, and was off by 0.38 eV on average (76% of their mean size, or 3.7 decades in a rate at 250 °C), and rev-vdW-DF2 by 0.30 eV (59%). A second check judged r²SCAN+rVV10's mean errors by pass marks that we fixed beforehand. Its measurements are mostly of small molecules, and its desorptions mostly of weakly bound ones, near 200 K. The 55 free-energy barriers to desorption from metals were 22% off, mostly too high, which passes, but is no better than guessing one value for all (rev-vdW-DF2 was 30% off, mostly too low, and misses). Without Au and Ag r²SCAN+rVV10's error is 32%, which would miss. The 31 on bare oxides and graphite were 18% off, which passes (rev-vdW-DF2 was 29% off, and misses). The 20 prefactors of desorption were 1.5 decades off, mostly too high, which only just passes, but is no better than guessing one value for all. The 16 free-energy barriers to a first reaction on metals were 26% off, mostly too low, which misses (rev-vdW-DF2 was 26% off, mostly too low, and misses). The 14 free-energy barriers to a layer's decomposition on metals were 51% off, mostly too high, which misses, and is no better than guessing one value for all (rev-vdW-DF2 was 50% off, and misses). The worst was four times too high, in a perfect layer that left its fragments no free site, and 3 more layers gave no value. The 10 chances that a precursor reacts at a collision were 4.2 decades off, too high in 8, which misses, and is no better than guessing one value for all (rev-vdW-DF2 was 4.0 decades off, too high in 8, and misses). About half of those references are our estimates from the dose that saturates a face, whereas the calculation is for its best site. The 12 chances that H₂ or CH₄ reacts at a collision with a metal were 1.6 decades off, too high in 12, which passes (rev-vdW-DF2 was 1.0 decades off, too high in 10, and passes). The 43 full layers' densities were 27% off, which misses. On metals the outcome was right for 42 of 43 molecules that react on heating, and 18 of 27 that leave whole, which misses. Another 5 of its slowest cases hadn't ended. No rate was checked for a precursor of Mo, Ru or Hf, on a native oxide, or for any precursor on a layer. These are calculated steps on ideal slabs, and no forecast of whether or where a film grows, even where the methods agree. A rule that we built on such steps called 22 of 50 published cases of selective deposition rightly (44%), where always saying “no selectivity” gets 25."], "members": [{"member": "H₂ [hydrogen]", "note": "C₈H₁₇S* + H₂ → OctSH + H*. In r²SCAN+rVV10 its products lie 2.00 eV above that top, which can matter more to its rate. In r²SCAN+rVV10 that rate is 10^-17.0 s⁻¹. Its cell is the wider one. The layer is crowded, in that its weakest molecule gains 1.1 eV less than a lone one in r²SCAN+rVV10. Any one molecule's loss can relieve that, so a fast loss may only thin the layer.", "r²SCAN+rVV10": 3.12, "rev-vdW-DF2": 3.01, "optB88-vdW": 3.5}]}]}